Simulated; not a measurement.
{"formula": "Ba3SrCa2Mo2O12", "space_group": "P-4m2", "property": "large polarons", "method": {"name": "r²SCAN, by Fröhlich's model and Feynman's solution of it, from the band masses, the Born charges and the vibrations at Γ", "program": "dft", "known_error": "In our tests on six simple semiconductors and halides, the electrons' coupling lay within 20% of the value that follows from measurements in five (listed by Devreese, arXiv:cond-mat/0004497) and was half of it in CuCl (whose measured phonon we took from memory), and holes, edges of d or f bands and compounds of Pb, Bi or Po weren't tested."}, "notes": ["The remaining notes are on the crystal's structure and ground state.", "The gap in r²SCAN is typically 20 to 30% too narrow, by our tests."], "structure": {"cell": {"a": 5.909, "c": 8.354}, "sites": [["Ba", "1a", 0, 0, 0], ["Ba", "1b", 0.5, 0.5, 0], ["Ba", "1c", 0.5, 0.5, 0.5], ["Sr", "1d", 0, 0, 0.5], ["Ca", "2g", 0, 0.5, 0.2493], ["Mo", "2g", 0, 0.5, 0.7463], ["O", "2g", 0, 0.5, 0.5184], ["O", "2g", 0, 0.5, 0.9771], ["O", "8l", 0.2281, 0.2693, 0.7462]], "relaxed_in": "r²SCAN", "starting_structure": "a calculated one from the Materials Project"}, "values": {"electron_frohlich_coupling": null, "electron_polaron_binding_meV": null, "electron_polaron_mass_m_e": null, "hole_frohlich_coupling": null, "hole_polaron_binding_meV": null, "hole_polaron_mass_m_e": null, "mean_longitudinal_polar_phonon_meV": null}, "ground_state": {"method": "r²SCAN", "program": "dft", "energy_above_hull_meV_per_atom": 18, "magnetic_order": "none"}, "notes_on_the_results": {"notes": ["A vibration at Γ is imaginary, at 120i cm⁻¹, so the crystal would distort. That vibration's kinetic energy is 99% O. The model can't be solved with that vibration. ε∞, which doesn't depend on the vibrations, is 4.41."]}, "run_times": {"this_property": ["r²SCAN DFPT Γ-point phonons, permittivity and Born charges with their ground state (20 atoms, 64 k-points, further k-points of its own for the field's response): 74 s on 16 vCPUs (AMD EPYC).", "r²SCAN single point with band energies, 2 runs (20 atoms, 36 k-points, bands at 49 k-points): 11 to 15 s each on 16 vCPUs (AMD EPYC).", "r²SCAN single point with band energies, 2 runs (20 atoms, 36 k-points, bands at 5 k-points): 12 to 13 s each on 4 vCPUs (AMD EPYC).", "Together these used 28 vCPU-minutes."]}}